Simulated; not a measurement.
{"formula": "RbPb2BiCl8", "space_group": "P2/m", "property": "refractive index and optical absorption", "method": {"name": "r²SCAN with spin–orbit coupling, by independent particles, with the shift that would give HSE06's gap without the coupling, and without excitons, local fields or phonons", "program": "dft", "known_error": "In our tests it missed 15 measured gaps of compounds of Tl, Pb or Bi by 0.4 eV on average, mostly too low, and eight refractive indices were 4% too high."}, "notes": ["Each transition is smeared by 0.1 eV, which limits how well an onset is placed.", "If this is a halide perovskite, its gap with the coupling is far too narrow: in our tests by 0.5 eV with germanium, and in static cubic cells by 1.1 to 2.1 with tin and 1.5 with lead.", "The remaining notes are on the crystal's structure and ground state.", "Without spin–orbit coupling, the gap in r²SCAN+rVV10 of a compound of Pb, Bi or Po can be far wider than the real one, as it is in PbTe and Bi₂Te₃.", "With spin–orbit coupling a gap in r²SCAN+rVV10 is usually too narrow, so it needn't be nearer the real one than the gap without."], "values": {"refractive_index_at_long_wavelengths": 2.01, "electronic_permittivity": 4.03, "refractive_index_at_589_nm": 2.12, "refractive_index_at_589_nm_by_polarisation": {"at 33° from c": 2.07, "along b": 2.11, "at 34° from a": 2.18}, "birefringence_at_long_wavelengths": 0.085, "birefringence_at_589_nm": 0.109, "abbe_number": 10, "onset_of_direct_absorption_at_1_per_μm_eV": 3.06, "onset_above_band_gap_eV": 0.38, "onset_of_direct_absorption_at_10_per_μm_eV": 3.21, "direct_absorption_at_589_nm_per_μm": 0, "efficiency_of_an_ideal_solar_cell_0.5_μm_thick_by_direct_absorption_percent": 3.3}, "structure": {"cell": {"a": 6.619, "b": 8.913, "c": 6.577, "beta": 90.41}, "sites": [["Rb", "1a", 0, 0, 0], ["Pb", "2l", 0.5, 0.2485, 0.5], ["Bi", "1b", 0, 0.5, 0], ["Cl", "2m", 0.2596, 0, 0.6021], ["Cl", "2n", 0.231, 0.5, 0.6549], ["Cl", "4o", 0.2548, 0.2844, 0.1387]], "relaxed_in": "r²SCAN+rVV10", "starting_structure": "a calculated one from the Alexandria database"}, "ground_state": {"method": "r²SCAN+rVV10", "program": "dft", "energy_above_hull_meV_per_atom": 77, "magnetic_order": "none"}, "notes_on_the_results": {"notes": ["Every transition is moved up by 0.50 eV, which without the coupling would make the least direct gap 4.03 eV, as in HSE06. The coupling narrows r²SCAN's least direct gap by 0.96 eV, to 2.56 eV, which the shift makes 3.06 eV. It narrows r²SCAN's band gap by 0.94 eV, and the same change turns the 3.63 eV in HSE06 into 2.69 eV.", "The polarisations' onsets lie close together: their spread, from where one reaches 1 per μm to where all do, is 0.02 eV.", "Up to 10 eV, the mean ε₂, smoothed by 0.1 eV, has peaks of 2.1 at 3.4 eV, 5.2 at 5.0 eV, 4.1 at 5.7 eV and 4.4 at 7.0 eV.", "Sunlight (AM1.5G) offers 4.1 mA/cm² above the band gap of 2.69 eV, of which a film 500 nm thick on a mirror, with no reflection at its front, absorbs 1.5 by direct transitions. With only the radiative loss of a perfect absorber with that gap, a film's efficiency would be 3.3%. With so indirect a gap a real film also absorbs with a phonon's help, as silicon does, and could be far more efficient.", "Without the coupling, by the same functional and shift, absorption would reach 1 per μm at 4.03 eV, which is 0.40 eV above its band gap of 3.63 eV; the index at 589 nm would be 2.03; the Abbe number would be 17.4; a film's efficiency would be 0.0%."]}, "run_times": {"this_property": ["r²SCAN single point, 2 runs (12 atoms): 14 s (24 k-points) and 32 s (96 k-points) on 4 vCPUs (Intel Xeon).", "r²SCAN single point with band energies, 2 runs (12 atoms, 24 k-points): 7 s (bands at 89 k-points) and 26 s (bands at 49 k-points) on 16 vCPUs.", "r²SCAN single point with band energies (12 atoms, 24 k-points, bands at 15 k-points): 18 s on 4 vCPUs (Intel Xeon).", "HSE06 single point with band energies (12 atoms, 16 k-points, bands at 8 k-points): 11 s on 16 vCPUs (AMD EPYC).", "r²SCAN+SOC single point with band energies (12 atoms, 24 k-points, with a search for the band edges over many further k-points): 23 s on 16 vCPUs (Intel Xeon).", "r²SCAN+SOC single point with independent-particle optics (12 atoms, 36 k-points, 972-point k-mesh for the optics, 244 bands): 30 min on 16 vCPUs (Intel Xeon).", "r²SCAN single point with independent-particle optics (12 atoms, 36 k-points, 972-point k-mesh for the optics, 122 bands): 82 s on 16 vCPUs (Intel Xeon).", "r²SCAN single point with independent-particle optics (12 atoms, 54 k-points, 122 bands, k·p interpolation between the k-points): 85 s on 4 vCPUs (Intel Xeon).", "Together these used 8.8 vCPU-hours."]}}